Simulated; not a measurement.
{"formula": "Sr(SCN)2", "space_group": "C2/c", "property": "point defect", "of": {"defect": "F on S's site"}, "method": {"name": "DD-RSH-CAM supercell at one k-point, with the atoms held where r²SCAN left them after a search in PBEsol, and corrected for its size", "program": "VASP 6.6.1, with our DFT code for the band gap and the permittivities, and pydefect 0.10.1 for the correction", "known_error": "Seventeen donors' levels were 0.19 eV from measured ones on average, but the six deeper than 0.1 eV were 0.4 off and the worst 1.7."}, "notes": ["Charges from +1 to −1 were calculated, in a supercell of 56 atoms whose images lie 10.5 Å apart. There, at one mean-value k-point, away from Γ, VASP relaxed ten defect structures with PBEsol, and then, with r²SCAN, the best at each charge that the defect held. A relaxation stops, often at its first step in the second functional, once it is predicted to gain under 4 meV more in the first or 8 meV in the second, and that gain is counted. One that runs out of steps may have up to 50 meV left. The size correction (after Kumagai and Oba) uses a static permittivity of 5.4 to 6.9 by axis.", "VASP then ran DD-RSH-CAM on four of the defect's structures and on the perfect cell, with the atoms held. Those are the states that were stable in r²SCAN or might become so, and the hybrid hasn't tested any other charge. The valence-band top is the perfect cell's highest level, moved by r²SCAN's step from its k-point to the true top, and the gap of 6.5 eV is DD-RSH-CAM's by our DFT code. DD-RSH-CAM's share of exact exchange falls from 100% at short range to 31% at long range, which is the inverse of the crystal's electronic permittivity, and is half way between at 0.4 Å.", "Only the nearest neighbours are listed, so longer bonds may be left out.", "The remaining notes are on the crystal's structure and ground state.", "The gap in r²SCAN is typically 20 to 30% too narrow, by our tests."], "caution": "Some of these results are doubtful; see the notes after them.", "structure": {"cell": {"a": 10.012, "b": 6.613, "c": 8.127, "beta": 90.42}, "sites": [["Sr", "4e", 0, 0.095, 0.25], ["C", "8f", 0.1182, 0.3594, 0.8957], ["N", "8f", 0.0592, 0.2187, 0.9467], ["S", "8f", 0.2012, 0.4502, 0.3228]], "relaxed_in": "r²SCAN", "starting_structure": "a measured one from the Crystallography Open Database"}, "values": {"host_band_gap_eV": 6.52, "stable_charges": [1, -1], "transition_levels": [{"charges": "+1/-1", "above_valence_band_eV": 2.01, "below_conduction_band_eV": 4.51}]}, "ground_state": {"method": "r²SCAN", "program": "our DFT code", "energy_above_hull_meV_per_atom": 144, "magnetic_order": "none"}, "notes_on_the_results": {"notes": ["As the Fermi level rises through the gap, the defect's charge goes from +1 to −1. (+1/−1) lies 2.01 eV above the valence-band top and 4.51 eV below the conduction-band bottom. It takes more than one electron at once (negative U), and there the charge 0 lies 0.96 eV higher.", "Counting from the valence-band top, the study from r²SCAN's energies, in HSE06's gap of 5.0 eV, has (+1/0) at 1.02 eV; (0/−1) at 1.03 eV. That puts (+1/0) 3.99 eV and (0/−1) 3.98 eV below HSE06's conduction-band bottom. That study's energy at a charge of 0 isn't plain r²SCAN's, whose self-interaction tends to spread a carrier. The trapped hole's energy is taken from its orbital, as calculated in the same structure without that carrier.", "At a charge of +1, it has 1 C at 1.26 Å, where S had 1 C at 1.62 Å, and lies 0.4 Å off the site. At a charge of −1, it has 2 Sr at 2.29 to 2.32 Å and 1 C at 2.78 Å, where S had 1 C at 1.62 Å (of which 1 C is now 2.85 Å away), and lies 0.9 Å off the site, and one Sr atom has moved 1.3 Å towards the defect's site.", "At a charge of +1, DD-RSH-CAM leaves a force of 1.4 eV/Å, net of any in the perfect cell, on an atom, so that state might gain up to some tenths of an eV by relaxing. With self-interaction taken out, the study in r²SCAN traps a hole 1.03 eV from the valence-band top, at a charge of 0. Methods can differ by half an eV or more on such a carrier, even on one structure."]}, "run_times": {"this_property": ["Our DFT code, r²SCAN DFPT permittivity and Born charges with their ground state (14 atoms, 45 k-points, further k-points of its own for the field's response): 9 s on 16 vCPUs (AMD EPYC).", "Our DFT code, RPA@r²SCAN dielectric matrix at one q-point with its ground state (14 atoms, 3 k-points, 1,122 empty bands, 150 eV screening cutoff): 28 s on 16 vCPUs (AMD EPYC).", "Our DFT code, DD-RSH-CAM single point (14 atoms, 24 k-points): 42 s on 16 vCPUs (AMD EPYC).", "Our DFT code, DD-RSH-CAM's screened stand-in single point with band energies (14 atoms, 24 k-points, bands at 8 k-points): 1.9 min on 16 vCPUs (AMD EPYC).", "Our DFT code, r²SCAN single point (14 atoms, 45 k-points): 9 s on 4 vCPUs (AMD EPYC).", "Our DFT code, HSE06 single point with band energies (14 atoms, 24 k-points, bands at 8 k-points): 95 s on 16 vCPUs (AMD EPYC).", "Our DFT code, r²SCAN single point with band energies (14 atoms, 75 k-points, bands at 4 k-points): 10 s on 4 vCPUs (AMD EPYC).", "Our DFT code, r²SCAN DFPT Γ-point phonons, permittivity and Born charges with their ground state (14 atoms, 45 k-points, further k-points of its own for the field's response): 19 s on 16 vCPUs (AMD EPYC).", "pydefect, finite-size charge corrections, 14 runs: 1 to 4 s each on 4 vCPUs, summing to 31 s.", "Its runs, timed or not, include those on the perfect crystal, and the semilocal search for the defect's structures."]}}